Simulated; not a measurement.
{"formula": "TlCu2GaS4", "space_group": "I-42m", "property": "band gap", "method": {"name": "HSE06, without phonons or spin–orbit coupling, but for the values that name the coupling", "program": "dft", "known_error": "In our tests on 80 compounds of Cu or Ag, HSE06 missed the measured gap by 0.35 eV on average, and was usually too narrow."}, "notes": ["The change that spin–orbit coupling makes to the gap is from HSE06 made self-consistent with it.", "The remaining notes are on the crystal's structure and ground state.", "r²SCAN puts Cu's and Ag's filled d levels too high, so such a compound's gap is typically 0.6 to 1.1 eV too narrow, and can close."], "caution": "Some of these results are doubtful; see the notes after them.", "values": {"band_gap_eV": 0.59, "gap_type": "direct", "valence_top_at": "Γ", "conduction_bottom_at": "Γ", "least_direct_gap_eV": 0.59, "band_gap_with_spin_orbit_eV": 0.6, "least_direct_gap_with_spin_orbit_eV": 0.6}, "structure": {"cell": {"a": 5.503, "c": 10.75}, "sites": [["Tl", "2a", 0, 0, 0], ["Cu", "4d", 0, 0.5, 0.25], ["Ga", "2b", 0, 0, 0.5], ["S", "8i", 0.2274, 0.2274, 0.3633]], "relaxed_in": "r²SCAN", "starting_structure": "a calculated one from the Alexandria database"}, "ground_state": {"method": "r²SCAN", "program": "dft", "energy_above_hull_meV_per_atom": 26, "band_gap_eV": 0.0, "band_gap_with_spin_orbit_eV": 0.0, "magnetic_order": "none"}, "notes_on_the_results": {"notes": ["The structure was relaxed as a metal's, since r²SCAN leaves it no gap.", "In so narrow a gap the coupling may have inverted the bands, which this calculation doesn't check."]}, "run_times": {"this_property": ["HSE06 single point with band energies, 2 runs (8 atoms, 5×5×5 k-mesh): 29 s (bands at 2 k-points) and 42 s (bands at 3 k-points) on 16 vCPUs (Intel Xeon).", "HSE06 single point (8 atoms, 5×5×5 k-mesh): 35 s on 16 vCPUs (Intel Xeon).", "HSE06+SOC single point (8 atoms, 5×5×5 k-mesh): 3.4 min on 16 vCPUs (Intel Xeon).", "HSE06+SOC single point with band energies (8 atoms, 5×5×5 k-mesh, bands at 3 k-points): 5.8 min on 16 vCPUs (Intel Xeon).", "Together these used 2.9 vCPU-hours."]}}